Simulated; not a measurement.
{"formula": "MnPt8", "space_group": "Immm", "property": "magnetic moments under pressure", "method": {"name": "r²SCAN, from cells of slightly less and more volume with the shape and atoms relaxed, at 0 K", "program": "dft", "known_error": "In our tests of r²SCAN on three strongly magnetic metals, the net moment's fall with pressure was within 12% of the measured one in two of them, but three times too small in YFe₂, and in 29 crystals whose d ln m/d ln V was 1 or more, another meta-GGA found no magnetic order in half, and typically differed by a factor of two in the rest."}, "notes": ["The values leave out spin–orbit coupling.", "The remaining notes are on the crystal's structure and ground state.", "r²SCAN can give a metal moments that are too large, or that the real one lacks, and can choose the wrong order."], "caution": "The crystal's structure or ground state is in some doubt; see the notes after the results.", "values": {"log_moment_slope_with_log_volume": 0.38, "hydrostatic_bulk_modulus_GPa": 250}, "structure": {"cell": {"a": 2.773, "b": 8.355, "c": 11.779}, "sites": [["Mn", "2a", 0, 0, 0], ["Pt", "4g", 0, 0.3293, 0], ["Pt", "4i", 0, 0, 0.3327], ["Pt", "8l", 0, 0.3374, 0.3372]], "relaxed_in": "r²SCAN", "starting_structure": "a calculated one from the Alexandria database"}, "ground_state": {"method": "r²SCAN", "program": "dft", "energy_above_hull_meV_per_atom": 24, "magnetic_order": "antiferromagnetic"}, "notes_on_the_results": {"notes": ["With 2% less and more volume (steps of 0.02 in ln V), and the shape and atoms relaxed, in the same magnetic order, the pressure changes by +5.28 and −4.74 GPa, which is a bulk modulus of 250 GPa. Each 1% of volume changes a by 0.31%, b by 0.34% and c by 0.35%.", "The integral of the spin density's size, which is 0.51 μB per atom, changes by −0.77% when squeezed and by +0.74% when stretched, so d ln m/d ln V is 0.38.", "The remaining notes are on the crystal's structure and ground state.", "The crystal's relaxation began in space group I4/mmm with 9 atoms in the primitive cell, and didn't keep that symmetry.", "Another structure of this formula, one built by analogy with a form of VPt₈, in space group I4/mmm, lies 23 meV per atom below the crystal."]}, "run_times": {"this_property": ["r²SCAN relaxation in a fixed cell, 9 runs (18 atoms, 324 k-points, spin-polarised): from 36 s (2 steps) to 55 s (3 steps) on 16 vCPUs (AMD EPYC), summing to 6.7 min."]}}